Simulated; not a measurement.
{"case": "Al in place of Si at the interface of CoSi₂(111) on Si(111), type B", "method": "The results below are calculated by density functional theory, and not measured. Each follows the name of its functional. The learned potential PET-MAD relaxed 174 starting structures. From its lowest and displacements of the best, r²SCAN in our DFT code (PAW, 500 eV, Gaussian smearing of 0.1 eV) relaxed 17 to 0.02 eV/Å on a shifted 3×3 k-mesh, and gave the listed sites' values on 6×6. The slab has a dipole correction. Its two ends are held, at the distance that PET-MAD's relaxation or else the clean cell gave, unless r²SCAN's stress across it was over 0.3 GPa and so reset that. HSE06, also in our DFT code, ran on the whole cell at r²SCAN's structures. Its value is its difference from r²SCAN on 4×4, added to r²SCAN's. Taking that on 3×3 instead moves the energies and shifts that are given by up to 0.02 eV. For 4 of HSE06's sites our DFT code warned that a state with a gap or unpaired electrons might lie lower, which wasn't pursued. Band edges are the bulk crystal's in the same functional, placed in the cell by the potential at its atoms. For the lower density, only each region's lowest site, and any undistorted rival of a distorted one, were relaxed again by r²SCAN in a wider cell, with spin where they had it and values on 3×3. The meshes leave a change of under about 0.03 eV between the densities unresolved. A site has spin only where a moment is given. Nothing has spin–orbit coupling.", "check_against_measurements": "This method failed its check against measurements: r²SCAN missed 14 segregation and partition energies at silicides and germanides by 0.46 eV (root mean square), against 0.28 eV for guessing zero, though nearly all of those rest on one study each and about half weren't at equilibrium. Its shifts at the lowest site missed 22 measured changes in the effective barrier, mostly at unknown densities of dopant, by 0.26 eV, against 0.29 eV for guessing no change, and had the right sign for only 11 of the 15 that were 0.1 eV or more. No measurement tested the segregation energy from the semiconductor's interior, which site is lowest, the barriers themselves, or any value in HSE06 or at the lower density.", "numerical_checks": "In 24 cases at contacts, r²SCAN single points in VASP came within 0.08 eV of our DFT code's for one segregation energy each and any shift, and a finer k-mesh moved those by up to 0.04 eV. A longer search found no lower site for that energy but for a form of Se in Si that only a dense sheet can take. A slab thinner by a fifth moved four dopants' energies at one contact by up to 0.07 eV from the semiconductor's interior and 0.13 eV from the metal's.", "limits": "This is one ordered interface at 0 K, with one dopant atom in each cell. It has no steps, dislocations, vacancies, clusters or second phases, which can dominate a real sample, and nothing tests whether so much of the dopant would dissolve.", "interface": "Calculated figures here are r²SCAN's, unless another method is named. CoSi₂ (fluorite type, space group Fm-3m, with a = 5.32 Å before straining) is laid with its (111) face on Si(111), and its [−1 0 1] direction along the semiconductor's [1 0 −1]. The semiconductor has r²SCAN's own lattice, and the contact is strained to fit it, by +2.4% both along that direction and across it. That leaves it under a mean tension of 5.6 GPa, which a relaxed film lacks. That stress lowers a dopant's energy inside the contact by about 0.18 eV for each 5 Å³ that it adds, and does the opposite for one that shrinks the crystal. The Si ends in a plane of 4 Si. The next plane has 4 Si, and the one over it 4 Co. The bonds from the semiconductor to the contact, up to 1.2 times the sum of the covalent radii, are 4 Si–Co of 2.35 Å. In type B the silicide is turned by 180° about the normal. Each Co atom at the interface has eight Si neighbours. The slab has 29 Å of the semiconductor under 16 Å of the contact. The contact's far face is held on the strained crystal's sites, and is bare. Hydrogen closes every bond of the semiconductor's far face. The learned potential PET-MAD searched over where each crystal ends and how the two lie, with single atoms of Co and Si added or removed, and r²SCAN relaxed 5 of its lowest structures. The lowest of those was taken. Short anneals with that potential then found no lower arrangement of the same atoms. The search may have missed a lower structure, and kept only abrupt ones, so any mixing or further reaction of the two crystals is left out. The structure wasn't compared with a measured one.", "definitions": "The segregation energy is that of the cell with Al on the lowest site found at the interface, less that with it on the lowest found in one side's interior, both in place of Si. It is negative where the dopant prefers the interface, which reaches from about 4.5 Å under the boundary to 2.9 Å over it. The boundary is the height at which Si, below, meets CoSi₂. The energies in sites count from that lowest site at the interface. Every cell is neutral and has one dopant, so in an interior too the dopants form a sheet. Its carriers can pass to the other side, 1 to 2 nm away, so that reference isn't a bulk crystal's at a set Fermi level. The shift is the doped cell's barrier for electrons less the clean cell's, from the electrostatic potential at the deep atoms of each side, so that it includes any band bending in the first 1 to 2 nm. The barrier for holes changes by as much the other way. A barrier lies between the Fermi level and a band edge of bulk Si, and is negative where the Fermi level is in that band. Al was also tried in place of Co or as an interstitial, with DFT only where the potential put that near the lowest. Sites that replace different atoms are compared at the chemical potentials that the crystals Si and CoSi₂ set.", "warnings": ["In r²SCAN the fit leaves CoSi₂ under a mean tension of 5.6 GPa, which can move a misfitting dopant's energy there by tenths of an eV from a relaxed film's.", "Some of these results are doubtful; see the notes after them."], "dopant_density_in_1e14_per_cm2": 1.95, "segregation_energy_eV": {"from the interior of Si": {"r2SCAN": -1.44, "HSE06": -1.66}, "from the interior of CoSi₂": {"r2SCAN": -0.45, "HSE06": -0.53}}, "electron_barrier_shift_eV": {"r2SCAN": 0.01, "HSE06": 0.02}, "lowest_site_at_the_interface": {"relaxed_in": "r2SCAN", "place": "the first atomic layer of CoSi₂", "sort": "in place of Si", "height_over_the_boundary_A": 0.7, "neighbours": "3 Co at 2.35 to 2.36 Å and 3 Si at 2.64 Å", "replaces_atom": 73}, "partition_energy_eV": {"inside CoSi₂ less inside Si": {"r2SCAN": -0.99, "HSE06": -1.13}}, "barriers_eV": {"r2SCAN": {"clean": {"for electrons": 0.53, "for holes": 0.25}, "doped": {"for electrons": 0.54, "for holes": 0.24}}, "HSE06": {"clean": {"for electrons": 0.71, "for holes": 0.45}, "doped": {"for electrons": 0.73, "for holes": 0.43}}}, "at_a_lower_density_in_r2SCAN": {"dopant_density_in_1e14_per_cm2": 0.65, "segregation_energy_eV": {"from the interior of Si": -1.47, "from the interior of CoSi₂": -0.49}, "electron_barrier_shift_eV": 0.0, "neighbours_at_the_interface": "3 Co at 2.37 to 2.38 Å and 3 Si at 2.63 Å"}, "sites": [{"relaxed_in": "r2SCAN", "place": "the interior of Si", "sort": "in place of Si", "height_over_the_boundary_A": -14.6, "neighbours": "4 Si at 2.41 to 2.43 Å", "replaces_atom": 36, "counts_as_the_interface": false, "energy_eV": {"r2SCAN": 1.44, "HSE06": 1.66}, "raises_the_upper_ends_levels_against_the_lowers_by_eV": {"r2SCAN": -0.33}}, {"relaxed_in": "r2SCAN", "place": "the sixth atomic layer of Si", "sort": "in place of Si", "height_over_the_boundary_A": -8.3, "neighbours": "4 Si at 2.40 to 2.43 Å", "replaces_atom": 40, "counts_as_the_interface": false, "energy_eV": {"r2SCAN": 1.42}, "raises_the_upper_ends_levels_against_the_lowers_by_eV": {"r2SCAN": -0.27}}, {"relaxed_in": "r2SCAN", "place": "the third atomic layer of Si", "sort": "in place of Si", "height_over_the_boundary_A": -4.3, "neighbours": "4 Si at 2.39 to 2.42 Å", "replaces_atom": 70, "counts_as_the_interface": true, "energy_eV": {"r2SCAN": 1.36, "HSE06": 1.53}, "electron_barrier_shift_eV": {"r2SCAN": 0.22, "HSE06": 0.39}}, {"relaxed_in": "r2SCAN", "place": "the second atomic layer of Si", "sort": "in place of Si", "height_over_the_boundary_A": -2.0, "neighbours": "4 Si at 2.42 to 2.51 Å", "replaces_atom": 71, "counts_as_the_interface": true, "energy_eV": {"r2SCAN": 0.88}, "electron_barrier_shift_eV": {"r2SCAN": 0.14}}, {"relaxed_in": "r2SCAN", "place": "the first atomic layer of Si", "sort": "in place of Si", "height_over_the_boundary_A": -1.0, "neighbours": "1 Co at 2.43 Å and 3 Si at 2.46 to 2.47 Å", "replaces_atom": 72, "counts_as_the_interface": true, "energy_eV": {"r2SCAN": 0.73}, "electron_barrier_shift_eV": {"r2SCAN": 0.13}}, {"relaxed_in": "r2SCAN", "place": "the first atomic layer of CoSi₂", "sort": "in place of Si", "height_over_the_boundary_A": 0.7, "neighbours": "3 Co at 2.35 to 2.36 Å and 3 Si at 2.64 Å", "replaces_atom": 73, "counts_as_the_interface": true, "energy_eV": {"r2SCAN": 0.0, "HSE06": 0.0}, "electron_barrier_shift_eV": {"r2SCAN": 0.01, "HSE06": 0.02}}, {"relaxed_in": "r2SCAN", "place": "the third atomic layer of CoSi₂", "sort": "in place of Si", "height_over_the_boundary_A": 2.2, "neighbours": "4 Co at 2.32 to 2.44 Å and 3 Si at 2.58 Å", "replaces_atom": 81, "counts_as_the_interface": true, "energy_eV": {"r2SCAN": 0.24}, "electron_barrier_shift_eV": {"r2SCAN": 0.07}}, {"relaxed_in": "r2SCAN", "place": "the interior of CoSi₂", "sort": "in place of Si", "height_over_the_boundary_A": 8.2, "neighbours": "4 Co at 2.38 to 2.39 Å and 3 Si at 2.66 Å", "replaces_atom": 115, "counts_as_the_interface": false, "energy_eV": {"r2SCAN": 0.45, "HSE06": 0.53}}], "change_in_an_electrons_potential_energy": {"about": "In r²SCAN, with the dopant on that lowest site: the median over the other atoms in slices of 4 Å, against the deep atoms of Si.", "height_over_the_boundary_A": [-30, -27, -22, -17, -14, -10, -6, -2, 2, 6, 10, 14, 17], "eV": [0.0, 0.0, 0.0, 0.0, 0.0, 0.0, 0.0, 0.01, 0.13, 0.02, -0.01, -0.01, -0.01]}, "structures": {"about": "Cartesian positions in Å, both relaxed in r²SCAN. The doped one has the lowest site at the interface, and began from PET-MAD's relaxed structure. Atoms count from 1.", "cell": [[7.6993, 0.0, 0.0], [-3.8496, 6.6678, 0.0], [0.0, 0.0, 61.9063]], "boundary_z": 38.22, "held_atoms": [1, 2, 8, 9, 15, 16, 22, 23, 29, 30, 31, 32, 120, 122, 123, 131, 133, 134, 142, 144, 145, 153, 155, 156], "clean": ["Si -1.916 3.330 7.995", "Si 0.008 4.442 8.755", "Si 0.011 4.439 11.109", "Si 1.936 5.550 11.895", "Si 1.938 5.548 14.251", "Si -3.836 6.660 15.037", "Si -3.834 6.658 17.394", "Si -3.840 6.665 7.995", "Si 1.934 1.108 8.755", "Si 1.936 1.105 11.109", "Si 3.861 2.217 11.895", "Si 3.863 2.215 14.251", "Si -1.911 3.326 15.037", "Si -1.909 3.324 17.394", "Si 1.934 3.331 7.996", "Si 3.859 4.442 8.755", "Si 3.861 4.439 11.109", "Si -1.913 5.550 11.895", "Si -1.911 5.548 14.252", "Si 0.013 6.660 15.037", "Si 0.015 6.658 17.394", "Si 0.009 6.664 7.995", "Si 5.783 1.107 8.755", "Si 5.786 1.105 11.109", "Si 0.011 2.217 11.895", "Si 0.013 2.215 14.251", "Si 1.938 3.326 15.037", "Si 1.940 3.324 17.394", "H -1.917 3.331 6.500", "H -3.843 6.665 6.500", "H 1.934 3.329 6.501", "H 0.007 6.664 6.500", "Si 1.940 1.101 18.180", "Si 1.942 1.100 20.537", "Si 3.867 2.211 21.322", "Si 3.869 2.209 23.679", "Si -1.906 3.320 24.465", "Si -1.904 3.319 26.822", "Si 0.021 4.430 27.608", "Si 0.022 4.428 29.965", "Si 1.947 5.540 30.750", "Si 0.015 4.435 18.180", "Si 0.017 4.433 20.537", "Si 1.942 5.545 21.322", "Si 1.944 5.543 23.679", "Si -3.831 6.654 24.465", "Si -3.828 6.652 26.822", "Si 1.946 1.096 27.608", "Si 1.947 1.094 29.965", "Si 3.872 2.206 30.750", "Si 5.790 1.101 18.180", "Si 5.792 1.100 20.537", "Si 0.017 2.211 21.322", "Si 0.019 2.209 23.679", "Si 1.944 3.320 24.465", "Si 1.946 3.319 26.822", "Si 3.870 4.430 27.608", "Si 3.872 4.428 29.965", "Si -1.903 5.540 30.750", "Si 3.865 4.435 18.180", "Si 3.867 4.434 20.537", "Si -1.908 5.545 21.322", "Si -1.906 5.543 23.679", "Si 0.019 6.654 24.465", "Si 0.021 6.652 26.822", "Si 5.795 1.096 27.608", "Si 5.797 1.095 29.965", "Si 0.022 2.206 30.750", "Si 1.948 5.539 33.107", "Si -3.827 6.650 33.893", "Si -3.823 6.648 36.241", "Si 1.951 1.092 37.137", "Si 0.019 2.199 39.100", "Si 0.023 2.205 33.107", "Si 1.948 3.316 33.893", "Si 1.952 3.315 36.241", "Si 3.876 4.426 37.137", "Si 1.944 5.532 39.100", "Co 5.794 1.087 39.485", "Si 5.798 1.085 41.914", "Si 1.945 3.310 40.379", "Co 0.021 6.643 42.619", "Si -0.001 6.655 44.929", "Si 0.017 2.200 43.371", "Co 0.020 4.421 39.484", "Si 0.024 4.419 41.914", "Si 3.870 6.644 40.379", "Co 5.795 3.309 42.619", "Si 5.773 3.321 44.929", "Si 1.941 5.534 43.371", "Si -1.902 5.538 33.108", "Si 0.023 6.650 33.893", "Si 0.027 6.648 36.241", "Si 5.801 1.092 37.138", "Si 3.869 2.199 39.100", "Si 3.873 2.205 33.107", "Si -1.902 3.316 33.893", "Si -1.898 3.314 36.241", "Si 0.026 4.426 37.137", "Si -1.905 5.532 39.100", "Co 1.944 1.087 39.484", "Si 1.949 1.085 41.914", "Si 5.795 3.310 40.379", "Co 3.870 6.643 42.619", "Si 3.849 6.655 44.929", "Si 3.866 2.200 43.371", "Co 3.869 4.421 39.485", "Si 3.874 4.419 41.914", "Si 0.020 6.644 40.379", "Co 1.946 3.309 42.619", "Si 1.924 3.321 44.929", "Si -1.908 5.534 43.371", "Co -1.926 5.544 45.662", "Si -1.922 5.541 47.957", "Si 5.772 1.100 46.368", "Co 3.847 4.433 48.674", "Si 3.862 4.424 50.980", "Si -0.007 6.658 49.381", "Co 1.934 3.315 51.678", "Si 1.925 3.321 53.972", "Si -1.920 5.540 52.421", "Co 0.000 2.209 54.689", "Si 3.850 4.431 55.406", "Co -0.001 2.210 45.662", "Si 0.003 2.207 47.957", "Si 3.847 4.434 46.368", "Co 5.772 1.099 48.674", "Si 5.787 1.091 50.980", "Si 1.918 3.324 49.381", "Co 0.009 6.649 51.678", "Si 0.000 6.654 53.972", "Si 0.004 2.206 52.421", "Co -1.925 5.543 54.689", "Si 5.774 1.097 55.406", "Co 1.924 5.544 45.662", "Si 1.928 5.541 47.957", "Si 1.922 1.100 46.368", "Co -0.003 4.433 48.674", "Si 0.012 4.424 50.980", "Si 3.843 6.658 49.381", "Co 5.783 3.315 51.678", "Si 5.774 3.321 53.972", "Si 1.929 5.540 52.421", "Co 3.850 2.209 54.689", "Si 0.000 4.431 55.406", "Co 3.848 2.210 45.662", "Si 3.853 2.207 47.957", "Si -0.003 4.434 46.368", "Co 1.922 1.099 48.674", "Si 1.937 1.091 50.980", "Si 5.768 3.324 49.381", "Co 3.858 6.649 51.678", "Si 3.850 6.654 53.972", "Si 3.854 2.206 52.421", "Co 1.925 5.543 54.689", "Si 1.925 1.097 55.406"], "doped": ["Si -1.916 3.330 7.985", "Si 0.008 4.442 8.745", "Si 0.012 4.438 11.100", "Si 1.937 5.550 11.888", "Si 1.940 5.547 14.245", "Si -3.835 6.658 15.032", "Si -3.832 6.656 17.390", "Si -3.840 6.665 7.985", "Si 1.934 1.108 8.745", "Si 1.937 1.104 11.100", "Si 3.862 2.216 11.888", "Si 3.865 2.213 14.245", "Si -1.910 3.324 15.032", "Si -1.907 3.322 17.390", "Si 1.934 3.331 7.986", "Si 3.859 4.442 8.745", "Si 3.862 4.439 11.100", "Si -1.913 5.550 11.888", "Si -1.910 5.547 14.245", "Si 0.015 6.658 15.032", "Si 0.018 6.656 17.390", "Si 0.009 6.664 7.985", "Si 5.783 1.107 8.745", "Si 5.787 1.104 11.100", "Si 0.012 2.216 11.888", "Si 0.015 2.213 14.245", "Si 1.940 3.324 15.032", "Si 1.943 3.322 17.390", "H -1.917 3.331 6.490", "H -3.843 6.665 6.490", "H 1.934 3.329 6.491", "H 0.007 6.664 6.490", "Si 1.943 1.099 18.176", "Si 1.946 1.097 20.534", "Si 3.871 2.208 21.321", "Si 3.873 2.206 23.679", "Si -1.901 3.317 24.466", "Si -1.898 3.315 26.824", "Si 0.026 4.426 27.611", "Si 0.029 4.424 29.969", "Si 1.955 5.534 30.755", "Si 0.018 4.433 18.176", "Si 0.021 4.431 20.534", "Si 1.946 5.542 21.321", "Si 1.949 5.540 23.679", "Si -3.826 6.651 24.466", "Si -3.823 6.649 26.824", "Si 1.951 1.092 27.611", "Si 1.954 1.090 29.969", "Si 3.879 2.202 30.755", "Si 5.792 1.099 18.176", "Si 5.795 1.097 20.534", "Si 0.021 2.208 21.321", "Si 0.024 2.206 23.679", "Si 1.948 3.317 24.466", "Si 1.951 3.315 26.824", "Si 3.876 4.426 27.609", "Si 3.879 4.423 29.966", "Si -1.897 5.534 30.755", "Si 3.868 4.433 18.176", "Si 3.871 4.431 20.534", "Si -1.904 5.542 21.321", "Si -1.901 5.540 23.679", "Si 0.024 6.651 24.466", "Si 0.026 6.649 26.824", "Si 5.801 1.092 27.611", "Si 5.804 1.090 29.969", "Si 0.029 2.201 30.754", "Si 1.959 5.531 33.113", "Si -3.817 6.646 33.902", "Si -3.814 6.641 36.253", "Si 1.972 1.078 37.164", "Al 0.025 2.199 38.911", "Si 0.032 2.199 33.112", "Si 1.956 3.309 33.902", "Si 1.961 3.308 36.253", "Si 3.887 4.418 37.153", "Si 1.956 5.529 39.122", "Co 5.751 1.059 39.505", "Si 5.796 1.088 41.900", "Si 1.928 3.298 40.366", "Co 0.018 6.647 42.642", "Si -0.005 6.660 44.939", "Si 0.014 2.204 43.356", "Co 0.026 4.478 39.504", "Si 0.022 4.423 41.901", "Si 3.875 6.668 40.366", "Co 5.792 3.314 42.619", "Si 5.772 3.325 44.925", "Si 1.943 5.536 43.361", "Si -1.895 5.531 33.113", "Si 0.032 6.643 33.891", "Si 0.034 6.641 36.235", "Si 5.798 1.076 37.163", "Si 3.875 2.205 39.122", "Si 3.882 2.201 33.113", "Si -1.891 3.308 33.902", "Si -1.888 3.307 36.252", "Si 0.037 4.431 37.163", "Si -1.905 5.529 39.122", "Co 2.000 1.058 39.505", "Si 1.948 1.088 41.900", "Si 5.820 3.298 40.366", "Co 3.867 6.647 42.617", "Si 3.846 6.659 44.924", "Si 3.865 2.206 43.362", "Co 3.875 4.421 39.493", "Si 3.872 4.422 41.896", "Si 0.026 6.643 40.407", "Co 1.942 3.314 42.617", "Si 1.922 3.326 44.924", "Si -1.911 5.537 43.362", "Co -1.932 5.548 45.660", "Si -1.926 5.545 47.954", "Si 5.765 1.106 46.367", "Co 3.844 4.437 48.672", "Si 3.861 4.426 50.979", "Si -0.010 6.662 49.379", "Co 1.932 3.318 51.677", "Si 1.925 3.321 53.972", "Si -1.924 5.542 52.420", "Co 0.000 2.209 54.689", "Si 3.850 4.431 55.406", "Co -0.005 2.214 45.655", "Si -0.001 2.212 47.952", "Si 3.840 4.440 46.367", "Co 5.769 1.104 48.672", "Si 5.786 1.092 50.979", "Si 1.915 3.328 49.380", "Co 0.007 6.651 51.677", "Si 0.000 6.654 53.972", "Si 0.002 2.209 52.419", "Co -1.925 5.543 54.689", "Si 5.774 1.098 55.406", "Co 1.920 5.549 45.661", "Si 1.925 5.545 47.955", "Si 1.915 1.106 46.367", "Co -0.006 4.437 48.672", "Si 0.011 4.426 50.979", "Si 3.840 6.662 49.380", "Co 5.782 3.317 51.678", "Si 5.774 3.321 53.972", "Si 1.927 5.543 52.419", "Co 3.850 2.209 54.689", "Si 0.000 4.431 55.406", "Co 3.844 2.217 45.660", "Si 3.849 2.212 47.954", "Si -0.010 4.439 46.367", "Co 1.919 1.104 48.672", "Si 1.936 1.092 50.980", "Si 5.765 3.328 49.380", "Co 3.856 6.651 51.677", "Si 3.850 6.654 53.972", "Si 3.852 2.209 52.420", "Co 1.925 5.543 54.689", "Si 1.925 1.098 55.406"]}, "notes_on_the_results": {"warnings": ["On some of the other sites r²SCAN's Fermi level reaches a band edge, which limits their shifts."]}, "run_times": ["r²SCAN relaxation in our DFT code, 18 runs (156 to 157 atoms): 156 to 508 s each on 16 vCPUs (AMD EPYC).", "search of the dopant's sites with the learned potential PET-MAD (156 atoms): 458 s on 16 vCPUs (Intel Xeon).", "r²SCAN single point in our DFT code, 23 runs (2 to 156 atoms): 3 to 535 s each on 16 vCPUs (AMD EPYC).", "HSE06 single point in our DFT code, 10 runs (156 atoms): 228 to 426 s each on 32 vCPUs (AMD EPYC).", "r²SCAN relaxation in our DFT code, 4 runs (468 atoms): 591 to 813 s each on 32 vCPUs (AMD EPYC).", "r²SCAN single point in our DFT code, 4 runs (468 atoms): 395 to 686 s each on 32 vCPUs (AMD EPYC).", "r²SCAN band edges of a bulk crystal in our DFT code, 2 runs (2 atoms): 5 s each on 16 vCPUs (AMD EPYC).", "HSE06 band edges of a bulk crystal in our DFT code (2 atoms): 7 s on 16 vCPUs (AMD EPYC)."]}